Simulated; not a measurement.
{"formula": "CaPt3Cu2", "space_group": "P6/mmm", "property": "relaxed structure and formation energy", "method": {"name": "r²SCAN", "program": "our DFT code", "known_error": "On alloys and other crystals with few anions or none in our tests, it missed measured formation enthalpies by 0.05 eV per atom and volumes by 1.5% on average. Its competing phases and elements may have used any of our builds. Put on one zero, their energies agreed within 0.13 meV per atom in nine of ten, but about one magnetic run in fifty ended in another state."}, "notes": ["A learned potential took the relaxation's first steps, and DFT finished it. No distortion of lower symmetry was looked for, except any that an order of spins or orbitals brings, so the crystal may be unstable against one.", "The values with spin–orbit coupling rest on a further run, with no atom moved. All the others leave it out. In our tests on six compounds, our DFT code and VASP differed by 0.01 eV per atom on average in the coupling's effect on the formation energy.", "The hull is built from a list of measured and predicted phases of these elements, in the same method. Most of those were relaxed by a learned potential and then loosely by DFT, which in a few left the potential's cell as it was.", "In our tests the cohesive energies of 22 transition metals missed by 0.4 eV per atom on average, and a compound carries its elements' errors in proportion.", "The states at the Fermi level are averaged over about 0.1 eV.", "The formation energy is relative to fcc Ca, fcc Pt and fcc Cu.", "Our list of phases has no other structure of this formula, so none was compared."], "structure": {"cell": {"a": 5.35, "c": 4.09}, "sites": [["Ca", "1a", 0, 0, 0], ["Pt", "3g", 0.5, 0, 0.5], ["Cu", "2c", "1/3", "2/3", 0]], "relaxed_in": "r²SCAN", "before_relaxation": {"source": "a calculated one from the Open Quantum Materials Database", "space_group": "P6/mmm", "cell": {"a": 5.383, "c": 4.149}, "sites": [["Ca", "1a", 0, 0, 0], ["Pt", "3g", 0.5, 0, 0.5], ["Cu", "2c", "1/3", "2/3", 0]]}}, "values": {"formation_energy_eV_per_atom": -0.562, "energy_above_hull_meV_per_atom": 34, "cohesive_energy_eV_per_atom": 5.05, "band_gap_eV": 0.0, "states_at_fermi_level_per_eV_per_atom": 0.46, "unenhanced_sommerfeld_coefficient_mJ_per_K2_per_mol_of_atoms": 1.1, "density_g_per_cm3": 12.32, "volume_Å3_per_atom": 16.9, "magnetic_order": "none", "formation_energy_with_spin_orbit_eV_per_atom": -0.545, "band_gap_with_spin_orbit_eV": 0.0, "states_at_fermi_level_with_spin_orbit_per_eV_per_atom": 0.52, "dimensions_of_bonding": 3, "is_polar": false, "nearest_neighbours_Å": {"Pt–Cu": 2.56, "Ca–Cu": 3.09}, "neighbours": {"Ca": "6 Cu at 3.09 Å and 12 Pt at 3.37 Å", "Pt": "4 Cu at 2.56 Å, 4 Pt at 2.68 Å and 4 Ca at 3.37 Å [icosahedron]", "Cu": "6 Pt at 2.56 Å, 3 Ca at 3.09 Å and 3 Cu at 3.09 Å"}, "lowest_mixture_of_other_formulas": [{"formula": "CaPt2", "space_group": "Fd-3m", "share_of_atoms": 0.5, "formation_energy_eV_per_atom": -1.024, "structure_is_from": "the Materials Project"}, {"formula": "PtCu3", "space_group": "Pm-3m", "share_of_atoms": 0.333, "formation_energy_eV_per_atom": -0.158, "structure_is_from": "the Materials Project"}, {"formula": "PtCu", "space_group": "R-3m", "share_of_atoms": 0.167, "formation_energy_eV_per_atom": -0.184, "structure_is_from": "the Materials Project"}], "energy_above_that_mixture_meV_per_atom": 34}, "notes_on_the_results": {"notes": ["No lower state came from starting with parallel spins."]}, "run_times": {"relaxation_and_ground_state": ["The learned potential PET-MAD, first guess at the structure, which DFT may not use (6 atoms): 13 s on 4 vCPUs (AMD EPYC).", "Our DFT code, r²SCAN single point, 5 runs (6 atoms): from 6 s (441 k-points, light settings) to 12 s (441 k-points, spin-polarised, light settings) on 4 vCPUs (AMD EPYC), summing to 44 s.", "Our DFT code, r²SCAN relaxation (6 atoms, 441 k-points, 4 steps): 12 s on 4 vCPUs (AMD EPYC).", "Our DFT code, r²SCAN single point with band energies (6 atoms, 640 k-points, bands at 171 k-points): 16 s on 4 vCPUs (AMD EPYC).", "Our DFT code, r²SCAN single point with density of states (6 atoms, 252 k-points, 2,016-point k-mesh for the density of states): 14 s on 4 vCPUs (AMD EPYC).", "Our DFT code, r²SCAN+SOC single point with density of states (6 atoms, 252 k-points, 2,016-point k-mesh for the density of states): 13 s on 16 vCPUs (AMD EPYC).", "Together these used 10 vCPU-minutes."]}}